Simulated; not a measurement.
{"formula": "Sr2YAlS5", "space_group": "Cmc2_1", "property": "electronic permittivity and Born charges", "method": {"name": "HSE06 perturbation theory, with the ions held, on the structure from r²SCAN", "program": "dft", "known_error": "In our tests of HSE06 on 19 crystals without moments, the electronic permittivity was typically 2% from the measured one, and at worst 35% too low."}, "notes": ["The indices and the reflectance, at normal incidence, hold well below the gap and above the vibrations, and the polarisability is by Clausius and Mossotti's relation. A single permittivity is a mean over directions, and the single index and the reflectance follow from the mean electronic permittivity. The principal indices are listed lowest first, and the birefringence is their spread.", "Tensors have x along a and y in the plane of a and b, and a Born tensor is that of the atom at its site's listed position, with a row for each direction of the field. An element's sites are numbered in the structure's order.", "The structure's stability wasn't tested in HSE06.", "The remaining notes are on the crystal's structure and ground state.", "The gap in r²SCAN is typically 20 to 30% too narrow, by our tests."], "caution": "Some of these results are doubtful; see the notes after them.", "values": {"electronic_permittivity": 4.72, "refractive_index": 2.17, "principal_refractive_indices": [2.146, 2.165, 2.206], "birefringence": 0.06, "reflectance_below_the_gap": 0.137, "electronic_polarisability_Å3_per_formula_unit": 28.6, "electronic_permittivity_tensor": [[4.87, 0, 0], [0, 4.69, 0], [0, 0, 4.61]], "born_charges_e": [{"site": "Sr1", "mean": 2.55, "tensor": [[2.39, 0, 0], [0, 2.46, 0.24], [0, 0.26, 2.78]]}, {"site": "Sr2", "mean": 2.6, "tensor": [[2.58, 0, 0], [0, 2.61, -0.16], [0, 0.14, 2.61]]}, {"site": "Y", "mean": 3.42, "tensor": [[4.05, 0, 0], [0, 3.37, -0.32], [0, -0.3, 2.84]]}, {"site": "Al", "mean": 2.45, "tensor": [[2.87, 0, 0], [0, 2.46, 0.16], [0, 0.27, 2.03]]}, {"site": "S1", "mean": -2.02, "tensor": [[-2.59, 0, 0], [0, -2.07, -0.03], [0, 0, -1.41]]}, {"site": "S2", "mean": -2.4, "tensor": [[-3.0, 0, 0], [0, -1.66, 0.11], [0, 0.09, -2.55]]}, {"site": "S3", "mean": -2.2, "tensor": [[-2.32, 0, 0], [0, -2.19, -0.12], [0, -0.2, -2.08]]}, {"site": "S4", "mean": -2.37, "tensor": [[-2.11, 0, 0], [0, -2.73, -0.11], [0, -0.1, -2.28]]}, {"site": "S5", "mean": -2.02, "tensor": [[-1.86, 0, 0], [0, -2.25, 0.06], [0, 0.1, -1.95]]}]}, "structure": {"cell": {"a": 3.943, "b": 17.657, "c": 12.423}, "sites": [["Sr", "4a", 0, 0.1146, 0], ["Sr", "4a", 0, 0.1262, 0.3548], ["Y", "4a", 0, 0.2066, 0.6523], ["Al", "4a", 0, 0.4437, 0.253], ["S", "4a", 0, 0.0427, 0.6549], ["S", "4a", 0, 0.2935, 0.0056], ["S", "4a", 0, 0.3196, 0.3066], ["S", "4a", 0, 0.3547, 0.6745], ["S", "4a", 0, 0.4975, 0.9086]], "relaxed_in": "r²SCAN", "starting_structure": "a calculated one from the Alexandria database"}, "ground_state": {"method": "r²SCAN", "program": "dft", "energy_above_hull_meV_per_atom": 20, "magnetic_order": "none"}, "notes_on_the_results": {"notes": ["Those differ slightly, which adds to the error of any difference between the runs, and can by itself fail a check.", "The field's k-mesh was a little too coarse. So HSE06's response is corrected by two thirds of the change that r²SCAN shows from that mesh to a converged one, since HSE06's electronic permittivity changed by about that share in our tests. Uncorrected, the mean electronic permittivity is 4.64."]}, "run_times": {"this_property": ["HSE06 single point (18 atoms, 10 k-points): 18 s on 16 vCPUs (AMD EPYC).", "HSE06 DFPT permittivity and Born charges with their ground state (18 atoms, 10 k-points): 12 min on 16 vCPUs (AMD EPYC).", "r²SCAN DFPT permittivity and Born charges with their ground state (18 atoms, 10 k-points): 44 s on 16 vCPUs (AMD EPYC).", "r²SCAN DFPT permittivity and Born charges with their ground state (18 atoms, 40 k-points, further k-points of its own for the field's response): 31 s on 16 vCPUs (AMD EPYC).", "Together these used 3.6 vCPU-hours."]}}